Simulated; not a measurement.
{"series": "XPS lines: A vacancy of Ti, in a stack of monoclinic ZrO₂(010) between TiN(001) electrodes with 5.5 more O per nm², by its depth", "what_changes": "its depth. The atom with the hole differs too, as each member says", "about": "These values are gathered from the members' own records, and the series may have further members that aren't given here. A pair of members is compared in the methods that have both. The methods disagree on it if two put it in opposite orders, each by more than any stated margin, and it's otherwise too close to tell if one is within that margin. Signs are counted likewise. A percentage is null where the mean size is within the margin. Agreement between methods doesn't show that they're right.", "quantities": [{"quantity": "the change that the defect makes in an atom's N 1s binding energy, in eV", "methods_and_checks": ["XPS binding energies by ΔSCF in VASP 6.6.1, with plane waves to 420 eV and PAW potentials, in the meta-GGA r²SCAN, the meta-GGA LAK and the GGA PBEsol, each self-consistent. A binding energy is the total energy with one core electron taken from one atom, less the ground state's, with the atoms held. The valence electrons relax about the hole. The hole is spherical and has no spin, and the other core electrons are frozen, so there are no multiplets, spin–orbit splittings, satellites or widths. The structures were relaxed beforehand in our DFT code's r²SCAN. The runs have the one k-point (¼, ¼, 0), 0.2 eV of Gaussian smearing and no spin. The electron goes to the Fermi level, so the cell stays neutral. The hole's periodic images are removed by this study's own model of a Gaussian charge between grounded plates, with the oxide's calculated optical permittivity. The metal's electrons screen the hole, partly on its own atom, whose gain is counted in the bands within about 1 eV of the Fermi level. Holes are made only in the metal and within about 5.5 Å of it, since in so small a cell a further one and its images can pull the oxide's conduction band down to the Fermi level. The defect has the lowest form that a search found near its site, from starts that were built by rule or proposed by learned potentials. It's named as it was built, and its bonds show what it became. Only a few of the added and near atoms have a hole. Most near ones were picked for a bond to an added atom or for the largest change of their potential in our DFT code, so they aren't typical. The Fermi level sets its charge. Its own images are removed by that model too, with the static permittivity and a charge that is fitted to the far atoms' levels. Each binding energy is calculated as a difference from the same line in a gas, and put on an absolute scale by the measured N 1s at 405.56 eV in NH₃ (as given in Huang, J. Chem. Theory Comput., 20, 7990, 2024). A shift uses no measured value. Against measurements, this study's HSE06 values (r²SCAN's at metals) were off on average by 0.32 eV (28.4%) in 55 shifts of atoms at interfaces or defects (with the right sign in 50 of the 51 of 0.3 eV or more), 0.33 eV (12.1%) in 16 shifts between layers (with the right sign in 16 of the 16 of 0.3 eV or more) and 0.42 eV (42% of a typical shift of 1 eV) in 38 lines counted from another element's or from a metal's Fermi level. Our marks are 25% with nine right signs in ten for each of the first two groups, and 0.5 eV for the third. By those, the first misses. Without GeO₂'s values, whose miss led us to change Ge's PAW file, the first group was 0.29 eV (26.6%) off, and the first misses. 49 more measured values have no calculated one. A measured peak's assignment to a bonding is itself often inferred, and some were measured on another shell, as Ga's and Ge's 3d. As a test of the frozen core, HSE06's shifts between gas molecules were set against all-electron ΔSCF in PySCF: N 1s was, on average over 5 shifts, 0.07 eV (2%) off. Each value is one atom's, in one small model, and atoms of one bonding differ by a few tenths of an eV in a glass. The core is frozen but for the hole."], "members": [{"member": "a vacancy of Ti (built at Ti63), 4.3 Å into the electrode from the electrode's outer plane at interface 1: N58, 2.2 Å from the defect's centre, with bonds to five Ti", "r²SCAN": -0.62, "LAK": -0.63, "PBEsol": -0.6}, {"member": "a vacancy of Ti (built at Ti63), 4.3 Å into the electrode from the electrode's outer plane at interface 1: N59, 2.2 Å from the defect's centre, with bonds to five Ti", "r²SCAN": -0.64, "LAK": -0.65, "PBEsol": -0.61}, {"member": "a vacancy of Ti (built at Ti112), in the electrode's outer plane at interface 1: N108, 2.2 Å from the defect's centre, with bonds to four Ti", "note": "With the defect, Ti113 lies 1.6 Å from its own site in the clean stack; 4 bonds beyond the defect's own atoms have formed or broken, so the changes include a rearrangement of the stack.", "r²SCAN": -0.5, "LAK": -0.51, "PBEsol": -0.53}], "agreement": {"margin": 0.1, "all methods": {"on_each_member's_sign": {"agree": 3, "disagree": 0}, "on_each_pair's_order": {"agree": 0, "disagree": 0, "too_close_to_tell": 3}}, "LAK against r²SCAN": {"on_each_member's_sign": {"agree": 3, "disagree": 0}, "on_each_pair's_order": {"agree": 2, "disagree": 0, "too_close_to_tell": 1}, "mean_difference": -0.01, "mean_absolute_difference_as_percent_of_the_mean_size": 1.7, "mean_absolute_difference_in_changes_between_members_as_percent_of_their_mean_size": null}, "PBEsol against r²SCAN": {"on_each_member's_sign": {"agree": 3, "disagree": 0}, "on_each_pair's_order": {"agree": 0, "disagree": 0, "too_close_to_tell": 3}, "mean_difference": 0.00667, "mean_absolute_difference_as_percent_of_the_mean_size": 4.5, "mean_absolute_difference_in_changes_between_members_as_percent_of_their_mean_size": null}}}]}